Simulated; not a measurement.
{"formula": "CuSO4·3H2O", "space_group": "Cc", "property": "magnetic ordering temperature, exchange couplings and magnons", "method": {"name": "r²SCAN+U+rVV10 (U = 3 eV on Cu) fit to collinear orders' energies, with a classical Monte Carlo", "program": "The DFT code and UppASD 6.0.2", "known_error": "Our tests had too few crystals with such spins to give its error."}, "notes": ["These values belong to the calculated collinear order, which may well not be the real one, and another order would have others.", "The couplings are from the energies of collinear orders, with the relaxed crystal held. 19 runs were made, in cells of up to 60 atoms. The k-meshes have 24 to 45 points.", "Without a U, this fit gave KCuF₃ five times its measured temperature, so with spins on Cu its temperatures may be far too high.", "The model leaves out anisotropy, which can hold a collinear order against a small gain.", "The Curie–Weiss temperature is much rougher than an ordering temperature, and can have the wrong sign where couplings compete.", "A coupling's neighbours are the number of such pairs that an atom of its first site has, on average.", "With the same couplings, quantum spins S would have mean-field and Curie–Weiss temperatures (S + 1)/S times as large as these classical ones.", "With a U the couplings and magnons may still be too strong. Classical spins order too low, which can hide that in the temperature.", "The remaining notes are on the crystal's structure and ground state.", "In our tests on ten oxides and oxychlorides of divalent Cu, the gap in r²SCAN with a U missed measured ones by 0.4 eV on average, and was from 1.0 too narrow to 0.4 too wide.", "r²SCAN+U+rVV10 can choose the wrong magnetic order, or give one to a crystal that really has none."], "caution": "Some of these results are doubtful; see the notes after them.", "values": {"curie_temperature_K": null, "mean_field_temperature_K": null, "curie_weiss_temperature_K": -0.32, "model_keeps_the_order": false, "magnon_bandwidth_meV": null, "mean_spins_with_what_they_induce_μB": {"Cu": 1.0}, "chief_couplings": [{"pair": "Cu–Cu", "distance_Å": 5.07, "neighbours": 2, "J_meV": 0.0}, {"pair": "Cu–Cu", "distance_Å": 5.25, "neighbours": 2, "J_meV": 0.0}, {"pair": "Cu–Cu", "distance_Å": 5.46, "neighbours": 2, "J_meV": 0.03}, {"pair": "Cu–Cu", "distance_Å": 5.65, "neighbours": 2, "J_meV": 0.02}, {"pair": "Cu–Cu", "distance_Å": 7.01, "neighbours": 4, "J_meV": 0.0}, {"pair": "Cu–Cu", "distance_Å": 7.16, "neighbours": 2, "J_meV": 0.0}, {"pair": "Cu–Cu", "distance_Å": 7.35, "neighbours": 2, "J_meV": -0.09}, {"pair": "Cu–Cu", "distance_Å": 8.67, "neighbours": 2, "J_meV": 0.0}]}, "structure": {"cell": {"a": 5.464, "b": 12.911, "c": 7.345, "beta": 96.15}, "sites": [["Cu", "4a", 0, 0.1351, 0], ["H", "4a", 0.0858, 0.1013, 0.3506], ["H", "4a", 0.0562, 0.33, 0.5243], ["H", "4a", 0.1958, 0.3081, 0.7217], ["H", "4a", 0.2408, 0.1964, 0.2881], ["H", "4a", 0.3433, 0.0837, 0.7862], ["H", "4a", 0.3834, 0.0299, 0.9811], ["S", "4a", 0.2396, 0.387, 0.0813], ["O", "4a", 0.019, 0.447, 0.1152], ["O", "4a", 0.1776, 0.3041, 0.9463], ["O", "4a", 0.1742, 0.1285, 0.2505], ["O", "4a", 0.2101, 0.3032, 0.5888], ["O", "4a", 0.3128, 0.0926, 0.9152], ["O", "4a", 0.3356, 0.3336, 0.2557], ["O", "4a", 0.4289, 0.4561, 0.0185]], "relaxed_in": "r²SCAN+U+rVV10 (U = 3 eV on Cu)", "starting_structure": "a calculated one from the Materials Project"}, "ground_state": {"method": "r²SCAN+U+rVV10", "program": "dft", "energy_above_hull_meV_per_atom": 0, "magnetic_order": "ferromagnetic", "kind_of_order_is_decided_in_this_method": false}, "notes_on_the_results": {"notes": ["They are fitted to E = −Σ J e·e over pairs of unit vectors, so a positive J favours parallel spins. There are 9 couplings, out to 8.7 Å, which take in those of longer bonds. The fit has no separate term for one bond within that reach, at 7.73 Å, so its coupling is either missing or taken in by others. The fit misses the energies by 0.00 meV per spin, where those energies span 0.24 meV per spin. One of the orders lies 0.16 meV per spin below the calculated order.", "All of one atom's couplings add up to: Cu −0.08 meV.", "Cooled in UppASD, the model ends in a spiral or canted state, 0.16 meV per spin below this order. In that state the Cu–Cu pairs at 5.65 Å that are parallel in this order have a mean cosine of +0.24, and the Cu–Cu pairs at 7.35 Å that are parallel in this order have a mean cosine of −1.00.", "In a classical Monte Carlo (UppASD) the cooled state orders at 0.40 K, against 0.95 K in mean field. Since that state isn't the collinear order that was calculated, neither of its temperatures is given as a value. In one direction its order has next to no stiffness, since its layers or chains are hardly coupled or since couplings cancel, and a lone layer or chain of such spins never quite orders. So the Monte Carlo's figure is only an estimate: the temperature at which the order spreads across the finite sample that was simulated, or across one of its layers. Whether and where the real crystal orders would depend on its anisotropy and on quantum fluctuations, which are left out.", "The remaining notes are on the crystal's structure and ground state.", "The magnetic order is undecided, since the lowest states are too close to rank with confidence.", "The gap depends on the order: in r²SCAN+U+rVV10 and on the same k-points, another state, with opposed spins and no net moment, has a gap that is 0.12 eV wider."]}, "run_times": {"this_property": ["r²SCAN+U+rVV10 single point, 19 runs (spin-polarised): from 13 s (30 atoms, 45 k-points) to 73 s (60 atoms, 24 k-points) on 16 vCPUs, summing to 12 min.", "UppASD, classical Heisenberg Monte Carlo temperature scan with the model's ground state (2 spins and 18 couplings per cell, supercells of some thousands of spins): 60 s on 16 vCPUs (AMD EPYC).", "Together these used 3.5 vCPU-hours."]}}